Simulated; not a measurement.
{"formula": "TaCrNi14", "space_group": "P4/mmm", "property": "relaxed structure and formation energy", "method": {"name": "r²SCAN", "program": "dft", "known_error": "On magnetic metals in our tests, it missed measured formation enthalpies by 0.08 eV per atom and volumes by 2% on average. Its competing phases and elements may have used any of our builds. Put on one zero, their energies agreed within 0.13 meV per atom in nine of ten, but about one magnetic run in fifty ended in another state."}, "notes": ["A learned potential took the relaxation's first steps, and DFT finished it. No distortion of lower symmetry was looked for, except any that an order of spins or orbitals brings, so the crystal may be unstable against one.", "The values with spin–orbit coupling rest on a further run, with no atom moved and the spins started along c. All the others leave it out.", "The hull is built from a list of measured and predicted phases of these elements, in the same method. Most of those were relaxed by a learned potential and then loosely by DFT, which in a few left the potential's cell as it was.", "In our tests the cohesive energies of 22 transition metals missed by 0.4 eV per atom on average, and a compound carries its elements' errors in proportion.", "The states at the Fermi level are averaged over about 0.1 eV.", "A label such as Ni1 counts that element's sites, in the structure's order.", "The formation energy is relative to bcc Ta, antiferromagnetic bcc Cr and ferromagnetic fcc Ni.", "Our list of phases has no other structure of this formula, so none was compared.", "r²SCAN puts the magnetic metals Cr, Fe and Co too low in energy beside many of their compounds, so one that has been made can seem unstable, most of all where that element is among its competing phases. In our tests, the formation energies of CoSb, Co₂P, Zr₂Co, HfCo₂, FeGe, FeSi and Cr₃Si lay about 0.1 to 0.2 eV per atom above measured ones, but those of Pt's alloys with Cr or Fe (CrPt₃, FePt, FePt₃ and Fe₃Pt) lay about as far below.", "r²SCAN can give a metal moments that are too large, or that the real one lacks, and can choose the wrong order."], "caution": "Some of these results are doubtful; see the notes after them.", "structure": {"cell": {"a": 5.002, "c": 7.054}, "sites": [["Ta", "1a", 0, 0, 0], ["Cr", "1c", 0.5, 0.5, 0], ["Ni", "1b", 0, 0, 0.5], ["Ni", "1d", 0.5, 0.5, 0.5], ["Ni", "2e", 0, 0.5, 0.5], ["Ni", "2f", 0, 0.5, 0], ["Ni", "8r", 0.2522, 0.2522, 0.2568]], "relaxed_in": "r²SCAN", "before_relaxation": {"source": "a calculated one from the Alexandria database", "space_group": "P4/mmm", "cell": {"a": 5.065, "c": 7.054}, "sites": [["Ta", "1a", 0, 0, 0], ["Cr", "1c", 0.5, 0.5, 0], ["Ni", "1b", 0, 0, 0.5], ["Ni", "1d", 0.5, 0.5, 0.5], ["Ni", "2e", 0, 0.5, 0.5], ["Ni", "2f", 0, 0.5, 0], ["Ni", "8r", 0.2541, 0.2541, 0.253]]}}, "values": {"formation_energy_eV_per_atom": -0.047, "energy_above_hull_meV_per_atom": 38, "cohesive_energy_eV_per_atom": 4.83, "band_gap_eV": 0.0, "states_at_fermi_level_per_eV_per_atom": 1.2, "unenhanced_sommerfeld_coefficient_mJ_per_K2_per_mol_of_atoms": 2.82, "density_g_per_cm3": 9.92, "volume_Å3_per_atom": 11.03, "magnetic_order": "ferrimagnetic", "kind_of_order_is_decided_in_this_method": false, "net_moment_μB_per_formula_unit": 5.78, "formation_energy_with_spin_orbit_eV_per_atom": -0.049, "band_gap_with_spin_orbit_eV": 0.0, "states_at_fermi_level_with_spin_orbit_per_eV_per_atom": 1.2, "dimensions_of_bonding": 3, "is_polar": false, "nearest_neighbours_Å": {"Ni–Ni": 2.45, "Cr–Ni": 2.5, "Ta–Ni": 2.5}, "neighbours": {"Ta": "12 Ni (4 at 2.50 and 8 at 2.54 Å) [cuboctahedron]", "Cr": "12 Ni (4 at 2.50 and 8 at 2.52 Å) [cuboctahedron]", "Ni1, Ni2 and Ni3": "12 Ni at 2.45 to 2.50 Å [cuboctahedron]", "Ni4": "2 Ta at 2.50 Å, 2 Cr at 2.50 Å and 8 Ni at 2.53 Å [cuboctahedron]", "Ni5": "10 Ni at 2.45 to 2.53 Å, 1 Cr at 2.52 Å and 1 Ta at 2.54 Å [cuboctahedron]"}, "shortest_distances_of_other_pairs_Å": {"Ta–Cr": 3.54}, "lowest_mixture_of_other_formulas": [{"formula": "Ni", "share_of_atoms": 0.688}, {"formula": "TaNi3", "space_group": "I4/mmm", "share_of_atoms": 0.25, "formation_energy_eV_per_atom": -0.341, "structure_is_from": "the Materials Project"}, {"formula": "Cr", "share_of_atoms": 0.062}], "energy_above_that_mixture_meV_per_atom": 38}, "notes_on_the_results": {"notes": ["The magnetic order is undecided, since the lowest states are too close to rank with confidence.", "In its magnetic order, a distortion shifts atoms by up to 0.01 Å, which is averaged out in the structure that is given."]}, "run_times": {"relaxation_and_ground_state": ["The learned potential PET-OMat, first guess at the structure, which DFT may not use (16 atoms): 8 s on 4 vCPUs (Intel Xeon).", "r²SCAN single point, 8 runs (16 atoms): from 13 s (245 k-points, light settings) to 62 s (200 k-points, spin-polarised, light settings) on 4 vCPUs, summing to 5.2 min.", "r²SCAN single point, 6 runs (spin-polarised): from 13 s (32 atoms, 100 k-points, light settings) to 67 s (16 atoms, 1,210 k-points) on 16 vCPUs, summing to 4.0 min.", "r²SCAN relaxation, 2 runs (spin-polarised): 14 s (16 atoms, 216 k-points, 5 steps) and 41 s (32 atoms, 128 k-points, 4 steps) on 16 vCPUs (AMD EPYC).", "r²SCAN single point, 2 runs (32 atoms, 96 k-points, spin-polarised, light settings): 47 to 80 s each on 16 vCPUs (AMD EPYC).", "r²SCAN single point (32 atoms, 432 k-points, spin-polarised): 13 min on 32 vCPUs (AMD EPYC).", "r²SCAN relaxation (32 atoms, 128 k-points, spin-polarised, 7 steps): 64 min on 32 vCPUs (Intel Xeon).", "r²SCAN single point with band energies (32 atoms, 432 k-points, bands at 85 k-points, spin-polarised): 1.8 min on 16 vCPUs (AMD EPYC).", "r²SCAN single point with density of states (32 atoms, 50 k-points, 400-point k-mesh for the density of states, spin-polarised): 51 s on 16 vCPUs (AMD EPYC).", "r²SCAN+SOC single point with density of states (32 atoms, 50 k-points, 400-point k-mesh for the density of states): 3.0 min on 16 vCPUs (AMD EPYC).", "Together these used 45 vCPU-hours."]}}